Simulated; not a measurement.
{"formula": "Cs2MnBr4", "space_group": "Pnma", "property": "a calculation that gave no result", "of": {"calculation": "magnetocrystalline anisotropy", "settings": {"functional": "r2SCAN", "self-consistent": false}}, "method": {"name": "magnetocrystalline anisotropy, for the crystal as relaxed in r²SCAN+U+rVV10 (U = 1.7 eV on Mn)", "program": "dft"}, "notes": ["The remaining notes are on the crystal's structure and ground state.", "A real form can lie above another if it is made at high pressure or temperature. DFT can also misrank two forms, as r²SCAN puts rutile above anatase, and hcp Co above bcc.", "In our tests on five chlorides and bromides, the gap in r²SCAN with a U was up to 1.5 eV too narrow.", "r²SCAN+U+rVV10 can choose the wrong magnetic order, or give one to a crystal that really has none."], "caution": "The crystal's structure or ground state is in some doubt; see the notes after the results.", "structure": {"cell": {"a": 10.223, "b": 7.71, "c": 13.523}, "sites": [["Cs", "4c", 0.0232, 0.25, 0.1684], ["Cs", "4c", 0.3709, 0.25, 0.9056], ["Mn", "4c", 0.2704, 0.25, 0.5775], ["Br", "4c", 0.0129, 0.25, 0.8984], ["Br", "4c", 0.1838, 0.25, 0.4045], ["Br", "8d", 0.1706, 0.5101, 0.6556]], "relaxed_in": "r²SCAN+U+rVV10 (U = 1.7 eV on Mn)", "starting_structure": "a measured one from the Crystallography Open Database"}, "ground_state": {"method": "r²SCAN+U+rVV10", "program": "dft", "energy_above_hull_meV_per_atom": 23, "magnetic_order": "antiferromagnetic"}, "notes_on_the_results": {"notes": ["The anisotropy is not settled, since the spins' response to spin–orbit coupling comes out unstable. An unstable response may be the method's fault, or the calculated collinear order may be no minimum.", "The remaining notes are on the crystal's structure and ground state.", "Another structure of this formula, one built by analogy in space group I4/mmm, lies 12 meV per atom below the crystal."]}, "run_times": {"this_calculation": ["r²SCAN single point with force-theorem magnetic anisotropy, stopped by an error, 3 runs (28 atoms, 12 k-points, spin-polarised): 7.0 to 8.0 min each on 16 vCPUs (AMD EPYC), summing to 22 min."]}}